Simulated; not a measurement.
{"formula": "LuMoO4", "space_group": "C2/c", "property": "a calculation that gave no result", "of": {"calculation": "a search for hops corrected in HSE06", "settings": {"ion": "Lu", "by": "vacancy", "directions": 1}}, "method": {"name": "a search for hops corrected in HSE06, for the crystal as relaxed in r²SCAN+U (U = 2.7 eV on Mo)", "program": "dft"}, "notes": ["The remaining notes are on the crystal's structure and ground state.", "The gap in r²SCAN+U may be too narrow, but a U on Mo or W can also open a gap in a crystal that is really a metal.", "r²SCAN+U can choose the wrong magnetic order, or give one to a crystal that really has none.", "A U can give moments to a compound with one d electron that really has none, as it does the metal SrVO₃, and VO₂, whose ions really pair."], "caution": "Some of these results are doubtful; see the notes after them.", "structure": {"cell": {"a": 6.89, "b": 10.843, "c": 5.028, "beta": 131.41}, "sites": [["Lu", "4e", 0, 0.1317, 0.25], ["Mo", "4e", 0, 0.6018, 0.25], ["O", "8f", 0.1508, 0.2924, 0.6428], ["O", "8f", 0.2458, 0.4664, 0.2129]], "relaxed_in": "r²SCAN+U (U = 2.7 eV on Mo)", "starting_structure": "a calculated one from the Alexandria database"}, "ground_state": {"method": "r²SCAN+U", "program": "dft", "energy_above_hull_meV_per_atom": 0, "magnetic_order": "antiferromagnetic"}, "notes_on_the_results": {"notes": ["Those differ slightly, which adds to the error of any difference between the runs, and can by itself fail a check.", "No barrier is given for Lu by vacancies, since in the vacancy's supercell, atoms over 4.5 Å from the vacancy ended with their orbitals filled otherwise than in the perfect crystal. The search ran in the learned potential PET-OMat, in a supercell of 96 atoms that repeats every 10.1 Å, with the crystal's lattice held. The vacancy is made by removing Lu³⁺, against a uniform background charge. A real vacancy may take a lower charge than that. The lattice is r²SCAN+U's, and HSE06's own could give another barrier. r²SCAN+U by the DFT code ran first, and put the saddle that seems to limit the path at 2.99 eV, with no correction for the cell's size. That isn't HSE06's value. Energies are counted from the vacancy's lowest form, and the potential's values, with the same correction for the cell's size, are in brackets. Those values and all of the potential's other figures below come from structures that the potential relaxed and DFT didn't. The hop calculated in HSE06 is one of 3.65 Å along ⟨212⟩, with its saddle at 3.08 eV (3.11). The potential's own energies, on structures that it relaxed and DFT didn't, give 3.11 eV. Taken as they stand, DFT's give a path along [101] at 3.08 eV, which includes +0.23 eV for the cell's size, from structures that the potential relaxed and DFT didn't. That figure fails a check, so it may be far off, and doesn't count as a value. In the supercell the potential has 2.88 eV for the saddle that limits its own easiest path, and on the same structures, with no atom moved, a second potential, MACE-MPA-0, has 2.77 eV.", "The remaining notes are on the crystal's structure and ground state.", "A U works against bonds between atoms of Mo or W, and favours moments in their place. In this crystal, atoms of Mo or W have moments, and their polyhedra share edges or faces. Not all such neighbours really bond. But if these do, their moments, their couplings and the gap may be false, and a form with shorter bonds may be more stable. An oxide may also seem much more stable than it is: of 36 with such moments, the U lowered the energy above the hull in 28, and by over 100 meV per atom in 11."]}, "run_times": {"this_calculation": ["HSE06 single point, 9 runs (spin-polarised): from 41 s (24 atoms, 8 k-points) to 5.3 min (95 atoms, 1 k-point, charged cell) on 16 vCPUs (AMD EPYC), summing to 31 min.", "r²SCAN+U single point (24 atoms, 8 k-points, spin-polarised): 17 s on 4 vCPUs (AMD EPYC).", "r²SCAN+U single point, 9 runs (95 atoms, 1 k-point, spin-polarised, charged cell): 23 to 43 s each on 16 vCPUs (AMD EPYC), summing to 5.2 min.", "The learned potential PET-OMat, relaxations and nudged elastic bands for a vacancy's hops, then single points of the smaller cell in MACE-MPA-0 (95 atoms, at least 4 paths, minima and saddles relaxed again with 191 atoms): 67 min on 16 vCPUs (AMD EPYC).", "The learned potential PET-OMat, finite-difference Hessian to precondition DFT's steps, 2 runs (95 atoms): 2.2 to 2.3 min each on 4 vCPUs (AMD EPYC).", "r²SCAN+U single point, 3 runs (95 atoms, 1 k-point, spin-polarised, charged cell): 2.9 to 11 min each on 16 vCPUs (AMD EPYC), summing to 23 min.", "Together these used 34 vCPU-hours."]}}